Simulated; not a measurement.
{"formula": "LiBaTmTe3", "space_group": "Cmcm", "property": "band gap", "method": {"name": "HSE06, without phonons or spin–orbit coupling, but for the values that name the coupling", "program": "our DFT code", "known_error": "In our tests on six semiconductors with 4f electrons in the core, HSE06's gap was narrower than the measured one, mostly an edge of absorption, by 0.35 eV on average and by up to 0.6."}, "notes": ["Real 4f levels can lie within the gap, and absorb light below it.", "Coordinates of k are in the reciprocal axes of the conventional cell.", "The remaining notes are on the crystal's structure and ground state.", "Tm is calculated as trivalent, with its 4f electrons held in the core, so their moment and levels are left out. Its PAW file is pslibrary's, regenerated with an added f projector that was set by agreement with VASP.", "Tm's empty 4f level may really lie below the conduction band, and narrow the gap.", "The ground state's values with spin–orbit coupling are our DFT code's without it, plus the changes that VASP finds in r²SCAN, since our DFT code can't add it with our PAW files that hold 4f electrons in the core."], "caution": "The crystal's structure or ground state is in some doubt; see the notes after the results.", "structure": {"cell": {"a": 4.489, "b": 14.808, "c": 11.3}, "sites": [["Li", "4c", 0, 0.4708, 0.25], ["Ba", "4c", 0, 0.7502, 0.25], ["Tm", "4a", 0, 0, 0], ["Te", "4c", 0, 0.0721, 0.25], ["Te", "8f", 0, 0.3644, 0.0541]], "relaxed_in": "r²SCAN+rVV10", "starting_structure": "a calculated one from the Alexandria database"}, "values": {"band_gap_eV": 1.53, "gap_type": "indirect", "valence_top_at": "Γ", "conduction_bottom_at": "zone-boundary point k = (0, 1, 0)", "least_direct_gap_eV": 1.75, "least_direct_gap_at": "zone-boundary point k = (0, 1, 0)", "band_gap_with_spin_orbit_eV": 1.27, "least_direct_gap_with_spin_orbit_eV": 1.61}, "ground_state": {"method": "r²SCAN+rVV10", "program": "our DFT code", "energy_above_hull_meV_per_atom": 0, "band_gap_eV": 1.21, "band_gap_with_spin_orbit_eV": 0.95, "magnetic_order_without_4f_moments": "none"}, "notes_on_the_results": {"notes": ["The gap with spin–orbit coupling is HSE06's, less the 0.26 eV that the coupling takes from the gap in VASP's r²SCAN on this structure. That is only an estimate, and may be too wide, since VASP's band edges weren't searched for. The least direct gap with it is estimated in the same way. The coupling can't be added in our DFT code, since our PAW files with 4f electrons in the core are only scalar-relativistic.", "The remaining notes are on the crystal's structure and ground state.", "The ground state's band edges weren't searched for again with spin–orbit coupling, so its gap with that may be too wide."]}, "run_times": {"this_property": ["Our DFT code, HSE06 single point (12 atoms, 48 k-points): 2.9 min on 16 vCPUs (Intel Xeon)."]}}